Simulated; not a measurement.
{"material": "amorphous Si₀.₆Al₀.₄O₀.₄N₀.₉₃ on 4H-SiC", "family": "amorphous insulators on GaN and silicon carbide", "design": {"channel": "4H-SiC", "host": "Si", "guest": "Al", "share": 0.4, "nitrogen": 0.7}, "what": "one periodic stack of amorphous Si₀.₆Al₀.₄O₀.₄N₀.₉₃ and 4H-SiC(0001), with two interfaces", "formula": "Al22C120H24N58O24Si153", "method": "Quenched from the melt with the learned potential PET-MAD, and partly relaxed in r²SCAN with the channel's inner planes held. The barriers use this stack's line-up, HSE06 edges for the channel, and dielectric-dependent PBE0 edges for the vibrating glass. The channel is two mirrored halves, whose backs are capped with hydrogen and face each other across a gap.", "check_against_measurements": {"summary": "Barriers for holes were compared with 18 photoemission values from three groups, mostly of simple oxides on GaN. A change of insulator within one group's values was 0.63 eV off, against 1.03 eV for predicting no change, but among the metal oxides alone it was hardly better than predicting no change. Barriers for electrons failed the same check (1.6 eV off, no better than no change), and oxynitrides, the interface's own dipole and the other properties are unchecked.", "properties": {"barrier for holes": {"bar": "missed, with an error in a change of 0.63 eV, where 0.5 was allowed and predicting no change gives 1.03", "least_change_taken_as_resolved": "0.65 eV"}}, "failed": {"barrier for electrons": "an error in a change of 1.63 eV, against a bar of 0.50 and 1.60 for predicting no change"}}, "known_limit": "Against 12 measured cases on GaN and SiC, ten of this method's conduction edges were within about 0.8 eV, as often high as low. MgO's was about 3 eV too low, and that of an oxide of Al and Ti 1.5 eV too high. So a change in the barrier for electrons between insulators was no better than predicting none.", "caveats": ["By our own rule, a cell is partly crystallised if its cations' strongest Bragg peak is over half a perfect crystal's. Glassy ones have 0.15 to 0.4 of it, and some lie between.", "The hybrid's gaps of these glasses can miss those of real films by about 2 eV either way. Silica's is 9.9 eV against a measured 8.9 (Afanas'ev and Stesmans, 2000), and MgO's barriers on GaN are 2.3 eV for holes and 0.1 for electrons, against a measured 1.2 and 2.8 (Supardan and colleagues, 2019)."], "quench_ps": 13.8, "partly_crystallised": false, "strongest_bragg_peak_of_the_cations": 0.338, "barriers_ev": {"electrons": 1.177, "holes": 0.751}, "r2scan_gap_at_one_k_point_ev": 1.371, "largest_force_left_ev_angstrom": 0.125, "structure_from_learned_potential": {"lattice_angstrom": [[9.228, 5.328, 0.0], [-9.228, 5.328, 0.0], [0.0, 0.0, 45.441]], "sites_fractional": [["Si", 0.009, 0.5021, 0.6018], ["Si", 0.1622, 0.8305, 0.605], ["Si", 0.0033, 0.0041, 0.6054], ["Si", 0.1716, 0.3382, 0.6058], ["Si", 0.3401, 0.6675, 0.6025], ["Si", 0.3395, 0.168, 0.5981], ["Si", 0.5025, 0.5015, 0.6044], ["Si", 0.6721, 0.8347, 0.6008], ["Si", 0.5091, 0.0048, 0.6056], ["Si", 0.6823, 0.3423, 0.6032], ["Si", 0.8375, 0.6727, 0.6022], ["Si", 0.8376, 0.1659, 0.6007], ["C", 0.1721, 0.6705, 0.5897], ["C", 0.3362, 0.9981, 0.5921], ["C", 0.1714, 0.1703, 0.5918], ["C", 0.3357, 0.4984, 0.5889], ["C", 0.5047, 0.838, 0.5895], ["C", 0.5072, 0.3352, 0.5905], ["C", 0.6674, 0.6659, 0.5883], ["C", 0.8395, 0.0009, 0.5879], ["C", 0.6698, 0.1699, 0.5888], ["C", 0.8437, 0.5074, 0.5888], ["C", 0.0047, 0.84, 0.5892], ["C", 0.0057, 0.3344, 0.5887], ["Si", 0.167, 0.6672, 0.5478], ["Si", 0.3339, 0.999, 0.548], ["Si", 0.1667, 0.1674, 0.5479], ["Si", 0.3334, 0.4996, 0.5479], ["Si", 0.501, 0.8344, 0.5478], ["Si", 0.5013, 0.334, 0.5475], ["Si", 0.6662, 0.6666, 0.5474], ["Si", 0.8344, 0.9995, 0.5471], ["Si", 0.6669, 0.1669, 0.5477], ["Si", 0.8354, 0.5012, 0.5474], ["Si", 0.0004, 0.8345, 0.5479], ["Si", 0.0014, 0.334, 0.5475], ["C", 0.1667, 0.5, 0.5339], ["C", 0.3333, 0.8333, 0.5339], ["C", 0.1667, 1.0, 0.5339], ["C", 0.3333, 0.3333, 0.5339], ["C", 0.5, 0.6667, 0.5339], ["C", 0.5, 0.1667, 0.5339], ["C", 0.6667, 0.5, 0.5339], ["C", 0.8333, 0.8333, 0.5339], ["C", 0.6667, 1.0, 0.5339], ["C", 0.8333, 0.3333, 0.5339], ["C", 0.0, 0.6667, 0.5339], ["C", 0.0, 0.1667, 0.5339], ["Si", 0.1667, 0.5, 0.4923], ["Si", 0.3333, 0.8333, 0.4923], ["Si", 0.1667, 1.0, 0.4923], ["Si", 0.3333, 0.3333, 0.4923], ["Si", 0.5, 0.6667, 0.4923], ["Si", 0.5, 0.1667, 0.4923], ["Si", 0.6667, 0.5, 0.4923], ["Si", 0.8333, 0.8333, 0.4923], ["Si", 0.6667, 1.0, 0.4923], ["Si", 0.8333, 0.3333, 0.4923], ["Si", 0.0, 0.6667, 0.4923], ["Si", 0.0, 0.1667, 0.4923], ["C", 0.1667, 0.6667, 0.4784], ["C", 0.3333, 0.0, 0.4784], ["C", 0.1667, 0.1667, 0.4784], ["C", 0.3333, 0.5, 0.4784], ["C", 0.5, 0.8333, 0.4784], ["C", 0.5, 0.3333, 0.4784], ["C", 0.6667, 0.6667, 0.4784], ["C", 0.8333, 0.0, 0.4784], ["C", 0.6667, 0.1667, 0.4784], ["C", 0.8333, 0.5, 0.4784], ["C", 0.0, 0.8333, 0.4784], ["C", 0.0, 0.3333, 0.4784], ["Si", 0.1667, 0.6667, 0.4368], ["Si", 0.3333, 0.0, 0.4368], ["Si", 0.1667, 0.1667, 0.4368], ["Si", 0.3333, 0.5, 0.4368], ["Si", 0.5, 0.8333, 0.4368], ["Si", 0.5, 0.3333, 0.4368], ["Si", 0.6667, 0.6667, 0.4368], ["Si", 0.8333, 0.0, 0.4368], ["Si", 0.6667, 0.1667, 0.4368], ["Si", 0.8333, 0.5, 0.4368], ["Si", 0.0, 0.8333, 0.4368], ["Si", 0.0, 0.3333, 0.4368], ["C", 1.0, 0.5, 0.4231], ["C", 0.1667, 0.8333, 0.4231], ["C", 0.0, 0.0, 0.4231], ["C", 0.1667, 0.3333, 0.4231], ["C", 0.3333, 0.6667, 0.4231], ["C", 0.3333, 0.1667, 0.4231], ["C", 0.5, 0.5, 0.4231], ["C", 0.6667, 0.8333, 0.4231], ["C", 0.5, 1.0, 0.4231], ["C", 0.6667, 0.3333, 0.4231], ["C", 0.8333, 0.6667, 0.4231], ["C", 0.8333, 0.1667, 0.4231], ["Si", 1.0, 0.5, 0.3814], ["Si", 0.1667, 0.8333, 0.3814], ["Si", 0.0, 0.0, 0.3814], ["Si", 0.1667, 0.3333, 0.3814], ["Si", 0.3333, 0.6667, 0.3814], ["Si", 0.3333, 0.1667, 0.3814], ["Si", 0.5, 0.5, 0.3814], ["Si", 0.6667, 0.8333, 0.3814], ["Si", 0.5, 1.0, 0.3814], ["Si", 0.6667, 0.3333, 0.3814], ["Si", 0.8333, 0.6667, 0.3814], ["Si", 0.8333, 0.1667, 0.3814], ["C", 0.1667, 0.6667, 0.3676], ["C", 0.3333, 0.0, 0.3676], ["C", 0.1667, 0.1667, 0.3676], ["C", 0.3333, 0.5, 0.3676], ["C", 0.5, 0.8333, 0.3676], ["C", 0.5, 0.3333, 0.3676], ["C", 0.6667, 0.6667, 0.3676], ["C", 0.8333, 0.0, 0.3676], ["C", 0.6667, 0.1667, 0.3676], ["C", 0.8333, 0.5, 0.3676], ["C", 0.0, 0.8333, 0.3676], ["C", 0.0, 0.3333, 0.3676], ["H", 0.1667, 0.6667, 0.344], ["H", 0.3333, 0.0, 0.344], ["H", 0.1667, 0.1667, 0.344], ["H", 0.3333, 0.5, 0.344], ["H", 0.5, 0.8333, 0.344], ["H", 0.5, 0.3333, 0.344], ["H", 0.6667, 0.6667, 0.344], ["H", 0.8333, 0.0, 0.344], ["H", 0.6667, 0.1667, 0.344], ["H", 0.8333, 0.5, 0.344], ["H", 0.0, 0.8333, 0.344], ["H", 0.0, 0.3333, 0.344], ["Si", 0.9962, 0.5076, 0.9997], ["Si", 0.1672, 0.8372, 0.0025], ["Si", 0.9892, 0.9939, 0.9982], ["Si", 0.1548, 0.3307, 0.9994], ["Si", 0.3297, 0.6701, 0.0013], ["Si", 0.3251, 0.1672, 0.0005], ["Si", 0.4909, 0.4973, 0.0009], ["Si", 0.6622, 0.8376, 0.9989], ["Si", 0.5008, 0.0036, 0.9994], ["Si", 0.6615, 0.3361, 0.9979], ["Si", 0.823, 0.665, 0.9995], ["Si", 0.8339, 0.1716, 0.9977], ["C", 0.1638, 0.6685, 0.0153], ["C", 0.334, 0.006, 0.0141], ["C", 0.1575, 0.1636, 0.0133], ["C", 0.3261, 0.4983, 0.0129], ["C", 0.4977, 0.8355, 0.0145], ["C", 0.494, 0.3326, 0.0135], ["C", 0.6583, 0.6661, 0.0128], ["C", 0.8301, 0.0023, 0.0135], ["C", 0.6662, 0.1714, 0.0121], ["C", 0.8263, 0.5007, 0.0134], ["C", 0.9938, 0.8304, 0.0136], ["C", 0.9957, 0.3384, 0.013], ["Si", 0.166, 0.6667, 0.056], ["Si", 0.334, 0.0015, 0.0556], ["Si", 0.1643, 0.1655, 0.0551], ["Si", 0.3321, 0.4996, 0.0553], ["Si", 0.5004, 0.8343, 0.0555], ["Si", 0.4992, 0.3329, 0.0554], ["Si", 0.6654, 0.6667, 0.0552], ["Si", 0.833, 0.0007, 0.0548], ["Si", 0.667, 0.1675, 0.0545], ["Si", 0.8321, 0.5001, 0.0551], ["Si", 0.9983, 0.8324, 0.0553], ["Si", 0.999, 0.3338, 0.0549], ["C", 0.1667, 0.5, 0.0691], ["C", 0.3333, 0.8333, 0.0691], ["C", 0.1667, 1.0, 0.0691], ["C", 0.3333, 0.3333, 0.0691], ["C", 0.5, 0.6667, 0.0691], ["C", 0.5, 0.1667, 0.0691], ["C", 0.6667, 0.5, 0.0691], ["C", 0.8333, 0.8333, 0.0691], ["C", 0.6667, 1.0, 0.0691], ["C", 0.8333, 0.3333, 0.0691], ["C", 0.0, 0.6667, 0.0691], ["C", 0.0, 0.1667, 0.0691], ["Si", 0.1667, 0.5, 0.1108], ["Si", 0.3333, 0.8333, 0.1108], ["Si", 0.1667, 1.0, 0.1108], ["Si", 0.3333, 0.3333, 0.1108], ["Si", 0.5, 0.6667, 0.1108], ["Si", 0.5, 0.1667, 0.1108], ["Si", 0.6667, 0.5, 0.1108], ["Si", 0.8333, 0.8333, 0.1108], ["Si", 0.6667, 1.0, 0.1108], ["Si", 0.8333, 0.3333, 0.1108], ["Si", 0.0, 0.6667, 0.1108], ["Si", 0.0, 0.1667, 0.1108], ["C", 0.1667, 0.6667, 0.1247], ["C", 0.3333, 0.0, 0.1247], ["C", 0.1667, 0.1667, 0.1247], ["C", 0.3333, 0.5, 0.1247], ["C", 0.5, 0.8333, 0.1247], ["C", 0.5, 0.3333, 0.1247], ["C", 0.6667, 0.6667, 0.1247], ["C", 0.8333, 0.0, 0.1247], ["C", 0.6667, 0.1667, 0.1247], ["C", 0.8333, 0.5, 0.1247], ["C", 0.0, 0.8333, 0.1247], ["C", 0.0, 0.3333, 0.1247], ["Si", 0.1667, 0.6667, 0.1662], ["Si", 0.3333, 0.0, 0.1662], ["Si", 0.1667, 0.1667, 0.1662], ["Si", 0.3333, 0.5, 0.1662], ["Si", 0.5, 0.8333, 0.1662], ["Si", 0.5, 0.3333, 0.1662], ["Si", 0.6667, 0.6667, 0.1662], ["Si", 0.8333, 0.0, 0.1662], ["Si", 0.6667, 0.1667, 0.1662], ["Si", 0.8333, 0.5, 0.1662], ["Si", 0.0, 0.8333, 0.1662], ["Si", 0.0, 0.3333, 0.1662], ["C", 1.0, 0.5, 0.18], ["C", 0.1667, 0.8333, 0.18], ["C", 0.0, 0.0, 0.18], ["C", 0.1667, 0.3333, 0.18], ["C", 0.3333, 0.6667, 0.18], ["C", 0.3333, 0.1667, 0.18], ["C", 0.5, 0.5, 0.18], ["C", 0.6667, 0.8333, 0.18], ["C", 0.5, 1.0, 0.18], ["C", 0.6667, 0.3333, 0.18], ["C", 0.8333, 0.6667, 0.18], ["C", 0.8333, 0.1667, 0.18], ["Si", 1.0, 0.5, 0.2216], ["Si", 0.1667, 0.8333, 0.2216], ["Si", 0.0, 0.0, 0.2216], ["Si", 0.1667, 0.3333, 0.2216], ["Si", 0.3333, 0.6667, 0.2216], ["Si", 0.3333, 0.1667, 0.2216], ["Si", 0.5, 0.5, 0.2216], ["Si", 0.6667, 0.8333, 0.2216], ["Si", 0.5, 1.0, 0.2216], ["Si", 0.6667, 0.3333, 0.2216], ["Si", 0.8333, 0.6667, 0.2216], ["Si", 0.8333, 0.1667, 0.2216], ["C", 0.1667, 0.6667, 0.2355], ["C", 0.3333, 0.0, 0.2355], ["C", 0.1667, 0.1667, 0.2355], ["C", 0.3333, 0.5, 0.2355], ["C", 0.5, 0.8333, 0.2355], ["C", 0.5, 0.3333, 0.2355], ["C", 0.6667, 0.6667, 0.2355], ["C", 0.8333, 0.0, 0.2355], ["C", 0.6667, 0.1667, 0.2355], ["C", 0.8333, 0.5, 0.2355], ["C", 0.0, 0.8333, 0.2355], ["C", 0.0, 0.3333, 0.2355], ["H", 0.1667, 0.6667, 0.2591], ["H", 0.3333, 0.0, 0.2591], ["H", 0.1667, 0.1667, 0.2591], ["H", 0.3333, 0.5, 0.2591], ["H", 0.5, 0.8333, 0.2591], ["H", 0.5, 0.3333, 0.2591], ["H", 0.6667, 0.6667, 0.2591], ["H", 0.8333, 0.0, 0.2591], ["H", 0.6667, 0.1667, 0.2591], ["H", 0.8333, 0.5, 0.2591], ["H", 0.0, 0.8333, 0.2591], ["H", 0.0, 0.3333, 0.2591], ["Si", 0.8043, 0.5167, 0.7651], ["Si", 0.0807, 0.297, 0.735], ["Al", 0.2788, 0.4303, 0.8811], ["N", 0.1806, 0.6173, 0.8345], ["Si", 0.7914, 0.03, 0.7617], ["N", 0.548, 0.1297, 0.7058], ["N", 0.2423, 0.087, 0.755], ["N", 0.9203, 0.013, 0.8595], ["O", 0.6511, 0.4456, 0.6885], ["O", 0.6513, 0.3556, 0.9623], ["N", 0.841, 0.1736, 0.9601], ["N", 0.7266, 0.0118, 0.6895], ["Si", 0.0246, 0.7593, 0.7962], ["Al", 0.5352, 0.3549, 0.658], ["Al", 0.9176, 0.7579, 0.7115], ["Al", 0.6555, 0.1575, 0.8866], ["Si", 0.0702, 0.177, 0.8519], ["O", 0.0611, 0.6381, 0.8831], ["N", 0.5071, 0.7298, 0.6944], ["O", 0.9833, 0.1299, 0.9137], ["Si", 0.6424, 0.0553, 0.8145], ["N", 0.9932, 0.0058, 0.6439], ["Si", 0.3701, 0.5098, 0.7813], ["N", 0.2848, 0.8703, 0.8611], ["Si", 0.3402, 0.8358, 0.9518], ["O", 0.4715, 0.4687, 0.9622], ["Si", 0.4404, 0.0398, 0.6731], ["N", 0.4007, 0.8321, 0.7373], ["Al", 0.3648, 0.7346, 0.8512], ["N", 0.7424, 0.8712, 0.7428], ["N", 0.184, 0.8447, 0.9647], ["N", 0.4111, 0.4254, 0.8113], ["Si", 0.2695, 0.226, 0.7357], ["N", 0.7104, 0.3695, 0.6407], ["Al", 0.1944, 0.8359, 0.8984], ["Si", 0.8411, 0.0008, 0.8949], ["O", 0.6347, 0.4338, 0.8464], ["N", 0.485, 0.8473, 0.8176], ["N", 0.978, 0.5866, 0.7794], ["O", 0.0385, 0.8001, 0.9194], ["N", 0.8965, 0.8198, 0.7912], ["O", 0.7042, 0.4827, 0.7971], ["O", 0.3229, 0.8173, 0.9173], ["Si", 0.6019, 0.5381, 0.8169], ["O", 0.6215, 0.5136, 0.9029], ["N", 0.6808, 0.8424, 0.6396], ["N", 0.3643, 0.1303, 0.8157], ["O", 0.462, 0.0384, 0.7721], ["O", 0.7205, 0.3723, 0.7458], ["Si", 0.6829, 0.8442, 0.7064], ["O", 0.0211, 0.3892, 0.9171], ["N", 0.9697, 0.1539, 0.7589], ["O", 0.9943, 0.5338, 0.9644], ["O", 0.4032, 0.1637, 0.6592], ["Al", 0.8059, 0.5525, 0.6657], ["Si", 0.6139, 0.7967, 0.8106], ["N", 0.83, 0.1567, 0.6378], ["N", 0.1531, 0.3223, 0.9611], ["N", 0.5817, 0.6529, 0.7849], ["N", 0.3175, 0.3329, 0.9126], ["O", 0.4296, 0.327, 0.7229], ["N", 0.9756, 0.6377, 0.6895], ["N", 0.255, 0.2313, 0.8615], ["N", 0.9778, 0.9621, 0.9605], ["N", 0.3418, 0.6496, 0.6392], ["Si", 0.3037, 0.2441, 0.824], ["O", 0.9004, 0.4171, 0.8434], ["N", 0.1417, 0.228, 0.7079], ["O", 0.3052, 0.1768, 0.9627], ["O", 0.327, 0.6867, 0.9656], ["Si", 0.0826, 0.2433, 0.787], ["Si", 0.0606, 0.4381, 0.8337], ["Si", 0.1324, 0.8061, 0.677], ["Si", 0.1956, 0.514, 0.6563], ["N", 0.6125, 0.1232, 0.8466], ["N", 0.7572, 0.3558, 0.8935], ["Al", 0.9985, 0.6848, 0.9495], ["Si", 0.5129, 0.014, 0.7392], ["Si", 0.6262, 0.3843, 0.8821], ["N", 0.7758, 0.8223, 0.9072], ["N", 0.0439, 0.4326, 0.7404], ["N", 0.2059, 0.8512, 0.7882], ["N", 0.863, 0.3169, 0.6928], ["Al", 0.615, 0.6823, 0.8837], ["N", 0.7914, 0.7904, 0.6893], ["O", 0.0205, 0.4864, 0.6394], ["O", 0.2289, 0.036, 0.9082], ["N", 0.163, 0.342, 0.6446], ["N", 0.4783, 0.2063, 0.8832], ["N", 0.2811, 0.6042, 0.7782], ["O", 0.7164, 0.2139, 0.7983], ["Al", 0.9521, 0.4423, 0.8878], ["N", 0.8392, 0.693, 0.639], ["N", 0.6755, 0.712, 0.8383], ["Al", 0.8485, 0.3207, 0.6535], ["Si", 0.3063, 0.3279, 0.9489], ["N", 0.093, 0.3478, 0.8612], ["Al", 0.4139, 0.0627, 0.849], ["N", 0.6986, 0.0953, 0.7429], ["Al", 0.5073, 0.6599, 0.6573], ["N", 0.2025, 0.5729, 0.691], ["O", 0.1446, 0.8224, 0.6405], ["Al", 0.8881, 0.8473, 0.8334], ["N", 0.4977, 0.9876, 0.9617], ["Al", 0.671, 0.0107, 0.9444], ["Al", 0.59, 0.3283, 0.719], ["N", 0.5339, 0.0104, 0.644], ["Si", 0.6902, 0.0046, 0.653], ["N", 0.1209, 0.1711, 0.8154], ["Al", 0.0865, 0.1758, 0.6685], ["N", 0.8044, 0.6496, 0.7435], ["Si", 0.8425, 0.8406, 0.6544], ["N", 0.7351, 0.9743, 0.7981], ["N", 0.9996, 0.7573, 0.8343], ["N", 0.2364, 0.3441, 0.7613], ["Si", 0.7362, 0.1589, 0.7078], ["N", 0.7011, 0.0337, 0.9034], ["Si", 0.304, 0.0343, 0.7823], ["Si", 0.3197, 0.1968, 0.8934], ["N", 0.809, 0.6646, 0.9589], ["Si", 0.9927, 0.2543, 0.938], ["Si", 0.3557, 0.7436, 0.703], ["Si", 0.1185, 0.7203, 0.8499], ["Al", 0.1359, 0.9721, 0.9426], ["Al", 0.7234, 0.3324, 0.8261], ["N", 0.0453, 0.3711, 0.7995], ["N", 0.6739, 0.8456, 0.9613], ["Si", 0.0889, 0.5093, 0.7742], ["Al", 0.3458, 0.8, 0.7787], ["N", 0.4205, 0.6205, 0.8743], ["N", 0.5063, 0.4962, 0.6417], ["Si", 0.7628, 0.7525, 0.7649], ["Si", 0.8102, 0.829, 0.9453], ["Al", 0.6466, 0.4951, 0.9435], ["N", 0.3131, 0.8669, 0.6844], ["O", 0.0822, 0.904, 0.6955], ["Al", 0.0131, 0.4966, 0.7058]]}, "structure_after_r2scan": {"lattice_angstrom": [[9.228, 5.328, 0.0], [-9.228, 5.328, 0.0], [0.0, 0.0, 45.441]], "sites_fractional": [["Si", 0.009, 0.5004, 0.602], ["Si", 0.1625, 0.8289, 0.6053], ["Si", 0.0033, 0.0019, 0.6056], ["Si", 0.1709, 0.3362, 0.6062], ["Si", 0.3399, 0.6657, 0.6029], ["Si", 0.3394, 0.1664, 0.5993], ["Si", 0.5021, 0.4992, 0.6047], ["Si", 0.6717, 0.8327, 0.601], ["Si", 0.5087, 0.0031, 0.6058], ["Si", 0.6823, 0.3402, 0.6032], ["Si", 0.8377, 0.671, 0.6024], ["Si", 0.8365, 0.1632, 0.6009], ["C", 0.1721, 0.669, 0.5899], ["C", 0.3359, 0.9969, 0.5923], ["C", 0.1717, 0.1688, 0.5919], ["C", 0.3356, 0.4971, 0.589], ["C", 0.5045, 0.8363, 0.5896], ["C", 0.5071, 0.3334, 0.5905], ["C", 0.6674, 0.6643, 0.5885], ["C", 0.8391, 0.9988, 0.588], ["C", 0.6694, 0.168, 0.5888], ["C", 0.8437, 0.5059, 0.5888], ["C", 0.0051, 0.8381, 0.5893], ["C", 0.0049, 0.3325, 0.5889], ["Si", 0.1669, 0.6668, 0.548], ["Si", 0.3338, 0.9989, 0.5481], ["Si", 0.1669, 0.1672, 0.5481], ["Si", 0.3333, 0.4991, 0.5481], ["Si", 0.501, 0.8341, 0.548], ["Si", 0.5012, 0.3335, 0.5476], ["Si", 0.6661, 0.6663, 0.5476], ["Si", 0.8344, 0.9991, 0.5473], ["Si", 0.6666, 0.1665, 0.5478], ["Si", 0.8357, 0.5011, 0.5476], ["Si", 0.0005, 0.8343, 0.5481], ["Si", 0.0013, 0.3336, 0.5477], ["C", 0.1667, 0.5, 0.5339], ["C", 0.3333, 0.8333, 0.5339], ["C", 0.1667, 1.0, 0.5339], ["C", 0.3333, 0.3333, 0.5339], ["C", 0.5, 0.6667, 0.5339], ["C", 0.5, 0.1667, 0.5339], ["C", 0.6667, 0.5, 0.5339], ["C", 0.8333, 0.8333, 0.5339], ["C", 0.6667, 1.0, 0.5339], ["C", 0.8333, 0.3333, 0.5339], ["C", 0.0, 0.6667, 0.5339], ["C", 0.0, 0.1667, 0.5339], ["Si", 0.1667, 0.5, 0.4923], ["Si", 0.3333, 0.8333, 0.4923], ["Si", 0.1667, 1.0, 0.4923], ["Si", 0.3333, 0.3333, 0.4923], ["Si", 0.5, 0.6667, 0.4923], ["Si", 0.5, 0.1667, 0.4923], ["Si", 0.6667, 0.5, 0.4923], ["Si", 0.8333, 0.8333, 0.4923], ["Si", 0.6667, 1.0, 0.4923], ["Si", 0.8333, 0.3333, 0.4923], ["Si", 0.0, 0.6667, 0.4923], ["Si", 0.0, 0.1667, 0.4923], ["C", 0.1667, 0.6667, 0.4784], ["C", 0.3333, 0.0, 0.4784], ["C", 0.1667, 0.1667, 0.4784], ["C", 0.3333, 0.5, 0.4784], ["C", 0.5, 0.8333, 0.4784], ["C", 0.5, 0.3333, 0.4784], ["C", 0.6667, 0.6667, 0.4784], ["C", 0.8333, 0.0, 0.4784], ["C", 0.6667, 0.1667, 0.4784], ["C", 0.8333, 0.5, 0.4784], ["C", 0.0, 0.8333, 0.4784], ["C", 0.0, 0.3333, 0.4784], ["Si", 0.1667, 0.6667, 0.4368], ["Si", 0.3333, 0.0, 0.4368], ["Si", 0.1667, 0.1667, 0.4368], ["Si", 0.3333, 0.5, 0.4368], ["Si", 0.5, 0.8333, 0.4368], ["Si", 0.5, 0.3333, 0.4368], ["Si", 0.6667, 0.6667, 0.4368], ["Si", 0.8333, 0.0, 0.4368], ["Si", 0.6667, 0.1667, 0.4368], ["Si", 0.8333, 0.5, 0.4368], ["Si", 0.0, 0.8333, 0.4368], ["Si", 0.0, 0.3333, 0.4368], ["C", 1.0, 0.5, 0.4231], ["C", 0.1667, 0.8333, 0.4231], ["C", 0.0, 0.0, 0.4231], ["C", 0.1667, 0.3333, 0.4231], ["C", 0.3333, 0.6667, 0.4231], ["C", 0.3333, 0.1667, 0.4231], ["C", 0.5, 0.5, 0.4231], ["C", 0.6667, 0.8333, 0.4231], ["C", 0.5, 1.0, 0.4231], ["C", 0.6667, 0.3333, 0.4231], ["C", 0.8333, 0.6667, 0.4231], ["C", 0.8333, 0.1667, 0.4231], ["Si", 1.0, 0.5, 0.3814], ["Si", 0.1667, 0.8333, 0.3814], ["Si", 0.0, 0.0, 0.3814], ["Si", 0.1667, 0.3333, 0.3814], ["Si", 0.3333, 0.6667, 0.3814], ["Si", 0.3333, 0.1667, 0.3814], ["Si", 0.5, 0.5, 0.3814], ["Si", 0.6667, 0.8333, 0.3814], ["Si", 0.5, 1.0, 0.3814], ["Si", 0.6667, 0.3333, 0.3814], ["Si", 0.8333, 0.6667, 0.3814], ["Si", 0.8333, 0.1667, 0.3814], ["C", 0.1667, 0.6667, 0.3676], ["C", 0.3333, 0.0, 0.3676], ["C", 0.1667, 0.1667, 0.3676], ["C", 0.3333, 0.5, 0.3676], ["C", 0.5, 0.8333, 0.3676], ["C", 0.5, 0.3333, 0.3676], ["C", 0.6667, 0.6667, 0.3676], ["C", 0.8333, 0.0, 0.3676], ["C", 0.6667, 0.1667, 0.3676], ["C", 0.8333, 0.5, 0.3676], ["C", 0.0, 0.8333, 0.3676], ["C", 0.0, 0.3333, 0.3676], ["H", 0.1667, 0.6667, 0.344], ["H", 0.3333, 0.0, 0.344], ["H", 0.1667, 0.1667, 0.344], ["H", 0.3333, 0.5, 0.344], ["H", 0.5, 0.8333, 0.344], ["H", 0.5, 0.3333, 0.344], ["H", 0.6667, 0.6667, 0.344], ["H", 0.8333, 0.0, 0.344], ["H", 0.6667, 0.1667, 0.344], ["H", 0.8333, 0.5, 0.344], ["H", 0.0, 0.8333, 0.344], ["H", 0.0, 0.3333, 0.344], ["Si", 0.9957, 0.5047, 0.9999], ["Si", 0.1671, 0.8345, 0.0025], ["Si", 0.9894, 0.9915, 0.9983], ["Si", 0.1547, 0.3286, 0.9994], ["Si", 0.3294, 0.6678, 0.0015], ["Si", 0.325, 0.1651, 0.0007], ["Si", 0.4904, 0.4949, 0.0009], ["Si", 0.6623, 0.8354, 0.9989], ["Si", 0.5002, 0.0007, 0.9992], ["Si", 0.661, 0.3334, 0.9983], ["Si", 0.8228, 0.6622, 0.9998], ["Si", 0.8333, 0.169, 0.9976], ["C", 0.1634, 0.6661, 0.0154], ["C", 0.3336, 0.0038, 0.014], ["C", 0.1576, 0.1621, 0.0134], ["C", 0.326, 0.4966, 0.0129], ["C", 0.4976, 0.8333, 0.0146], ["C", 0.4937, 0.3307, 0.0137], ["C", 0.6582, 0.664, 0.0128], ["C", 0.83, 0.0004, 0.0135], ["C", 0.6656, 0.1687, 0.0121], ["C", 0.826, 0.4984, 0.0136], ["C", 0.9939, 0.8283, 0.0137], ["C", 0.9953, 0.3361, 0.0129], ["Si", 0.1659, 0.6663, 0.056], ["Si", 0.3341, 0.0012, 0.0555], ["Si", 0.1641, 0.1651, 0.0551], ["Si", 0.332, 0.4992, 0.0553], ["Si", 0.5004, 0.8339, 0.0554], ["Si", 0.4991, 0.3324, 0.0554], ["Si", 0.6651, 0.6662, 0.0551], ["Si", 0.833, 0.0005, 0.0548], ["Si", 0.6668, 0.167, 0.0544], ["Si", 0.8321, 0.4997, 0.0551], ["Si", 0.9984, 0.8319, 0.0553], ["Si", 0.999, 0.3335, 0.0549], ["C", 0.1667, 0.5, 0.0691], ["C", 0.3333, 0.8333, 0.0691], ["C", 0.1667, 1.0, 0.0691], ["C", 0.3333, 0.3333, 0.0691], ["C", 0.5, 0.6667, 0.0691], ["C", 0.5, 0.1667, 0.0691], ["C", 0.6667, 0.5, 0.0691], ["C", 0.8333, 0.8333, 0.0691], ["C", 0.6667, 1.0, 0.0691], ["C", 0.8333, 0.3333, 0.0691], ["C", 0.0, 0.6667, 0.0691], ["C", 0.0, 0.1667, 0.0691], ["Si", 0.1667, 0.5, 0.1108], ["Si", 0.3333, 0.8333, 0.1108], ["Si", 0.1667, 1.0, 0.1108], ["Si", 0.3333, 0.3333, 0.1108], ["Si", 0.5, 0.6667, 0.1108], ["Si", 0.5, 0.1667, 0.1108], ["Si", 0.6667, 0.5, 0.1108], ["Si", 0.8333, 0.8333, 0.1108], ["Si", 0.6667, 1.0, 0.1108], ["Si", 0.8333, 0.3333, 0.1108], ["Si", 0.0, 0.6667, 0.1108], ["Si", 0.0, 0.1667, 0.1108], ["C", 0.1667, 0.6667, 0.1247], ["C", 0.3333, 0.0, 0.1247], ["C", 0.1667, 0.1667, 0.1247], ["C", 0.3333, 0.5, 0.1247], ["C", 0.5, 0.8333, 0.1247], ["C", 0.5, 0.3333, 0.1247], ["C", 0.6667, 0.6667, 0.1247], ["C", 0.8333, 0.0, 0.1247], ["C", 0.6667, 0.1667, 0.1247], ["C", 0.8333, 0.5, 0.1247], ["C", 0.0, 0.8333, 0.1247], ["C", 0.0, 0.3333, 0.1247], ["Si", 0.1667, 0.6667, 0.1662], ["Si", 0.3333, 0.0, 0.1662], ["Si", 0.1667, 0.1667, 0.1662], ["Si", 0.3333, 0.5, 0.1662], ["Si", 0.5, 0.8333, 0.1662], ["Si", 0.5, 0.3333, 0.1662], ["Si", 0.6667, 0.6667, 0.1662], ["Si", 0.8333, 0.0, 0.1662], ["Si", 0.6667, 0.1667, 0.1662], ["Si", 0.8333, 0.5, 0.1662], ["Si", 0.0, 0.8333, 0.1662], ["Si", 0.0, 0.3333, 0.1662], ["C", 1.0, 0.5, 0.18], ["C", 0.1667, 0.8333, 0.18], ["C", 0.0, 0.0, 0.18], ["C", 0.1667, 0.3333, 0.18], ["C", 0.3333, 0.6667, 0.18], ["C", 0.3333, 0.1667, 0.18], ["C", 0.5, 0.5, 0.18], ["C", 0.6667, 0.8333, 0.18], ["C", 0.5, 1.0, 0.18], ["C", 0.6667, 0.3333, 0.18], ["C", 0.8333, 0.6667, 0.18], ["C", 0.8333, 0.1667, 0.18], ["Si", 1.0, 0.5, 0.2216], ["Si", 0.1667, 0.8333, 0.2216], ["Si", 0.0, 0.0, 0.2216], ["Si", 0.1667, 0.3333, 0.2216], ["Si", 0.3333, 0.6667, 0.2216], ["Si", 0.3333, 0.1667, 0.2216], ["Si", 0.5, 0.5, 0.2216], ["Si", 0.6667, 0.8333, 0.2216], ["Si", 0.5, 1.0, 0.2216], ["Si", 0.6667, 0.3333, 0.2216], ["Si", 0.8333, 0.6667, 0.2216], ["Si", 0.8333, 0.1667, 0.2216], ["C", 0.1667, 0.6667, 0.2355], ["C", 0.3333, 0.0, 0.2355], ["C", 0.1667, 0.1667, 0.2355], ["C", 0.3333, 0.5, 0.2355], ["C", 0.5, 0.8333, 0.2355], ["C", 0.5, 0.3333, 0.2355], ["C", 0.6667, 0.6667, 0.2355], ["C", 0.8333, 0.0, 0.2355], ["C", 0.6667, 0.1667, 0.2355], ["C", 0.8333, 0.5, 0.2355], ["C", 0.0, 0.8333, 0.2355], ["C", 0.0, 0.3333, 0.2355], ["H", 0.1667, 0.6667, 0.2591], ["H", 0.3333, 0.0, 0.2591], ["H", 0.1667, 0.1667, 0.2591], ["H", 0.3333, 0.5, 0.2591], ["H", 0.5, 0.8333, 0.2591], ["H", 0.5, 0.3333, 0.2591], ["H", 0.6667, 0.6667, 0.2591], ["H", 0.8333, 0.0, 0.2591], ["H", 0.6667, 0.1667, 0.2591], ["H", 0.8333, 0.5, 0.2591], ["H", 0.0, 0.8333, 0.2591], ["H", 0.0, 0.3333, 0.2591], ["Si", 0.8052, 0.5116, 0.7651], ["Si", 0.0828, 0.2822, 0.7351], ["Al", 0.2781, 0.4194, 0.8812], ["N", 0.1773, 0.6055, 0.8345], ["Si", 0.7889, 0.0231, 0.7613], ["N", 0.5491, 0.1282, 0.7058], ["N", 0.32, 0.1063, 0.7519], ["N", 0.9215, 0.0037, 0.8595], ["O", 0.6578, 0.443, 0.6883], ["O", 0.6508, 0.3517, 0.9627], ["N", 0.84, 0.1698, 0.9599], ["N", 0.7251, 0.0069, 0.6899], ["Si", 0.0276, 0.7551, 0.7955], ["Al", 0.5369, 0.3535, 0.6583], ["Al", 0.9149, 0.75, 0.7114], ["Al", 0.6565, 0.1491, 0.8836], ["Si", 0.0713, 0.1673, 0.8518], ["O", 0.059, 0.6314, 0.8829], ["N", 0.5046, 0.7258, 0.695], ["O", 0.9808, 0.1219, 0.9139], ["Si", 0.6371, 0.0696, 0.8084], ["N", 0.9936, 0.0027, 0.6441], ["Si", 0.3705, 0.5001, 0.7813], ["N", 0.2823, 0.8609, 0.861], ["Si", 0.3393, 0.8314, 0.9517], ["O", 0.4699, 0.4639, 0.9623], ["Si", 0.4405, 0.0373, 0.6734], ["N", 0.4002, 0.8327, 0.7387], ["Al", 0.361, 0.7158, 0.8511], ["N", 0.7385, 0.8638, 0.7429], ["N", 0.1836, 0.8403, 0.9646], ["N", 0.4136, 0.4198, 0.8115], ["Si", 0.2862, 0.2256, 0.735], ["N", 0.7116, 0.3664, 0.6407], ["Al", 0.192, 0.8279, 0.898], ["Si", 0.8407, 0.9937, 0.8944], ["O", 0.6354, 0.4297, 0.8468], ["N", 0.4667, 0.8124, 0.8178], ["N", 0.981, 0.5809, 0.7783], ["O", 0.0369, 0.7933, 0.9194], ["N", 0.898, 0.8158, 0.791], ["O", 0.71, 0.4825, 0.7979], ["O", 0.3201, 0.8103, 0.9174], ["Si", 0.6043, 0.5367, 0.8169], ["O", 0.6219, 0.5042, 0.9034], ["N", 0.6802, 0.8386, 0.64], ["N", 0.3665, 0.1253, 0.8163], ["O", 0.4844, 0.0186, 0.7798], ["O", 0.7147, 0.3672, 0.7462], ["Si", 0.6809, 0.839, 0.7066], ["O", 0.021, 0.3828, 0.9165], ["N", 0.9702, 0.1396, 0.759], ["O", 0.9932, 0.5302, 0.9647], ["O", 0.4033, 0.1614, 0.659], ["Al", 0.8095, 0.5484, 0.6654], ["Si", 0.61, 0.7926, 0.8109], ["N", 0.8277, 0.152, 0.6379], ["N", 0.1523, 0.3175, 0.9609], ["N", 0.5848, 0.6469, 0.7853], ["N", 0.3185, 0.324, 0.9126], ["O", 0.434, 0.3414, 0.7192], ["N", 0.9767, 0.6318, 0.6897], ["N", 0.2557, 0.2214, 0.8616], ["N", 0.9781, 0.9569, 0.9606], ["N", 0.3417, 0.6471, 0.6396], ["Si", 0.3059, 0.2388, 0.8242], ["O", 0.9024, 0.4094, 0.844], ["N", 0.1456, 0.2137, 0.7085], ["O", 0.305, 0.1732, 0.963], ["O", 0.3264, 0.6834, 0.9658], ["Si", 0.0814, 0.2318, 0.7872], ["Si", 0.0603, 0.427, 0.8337], ["Si", 0.1328, 0.8015, 0.6775], ["Si", 0.1959, 0.5116, 0.6568], ["N", 0.6092, 0.1161, 0.8432], ["N", 0.7562, 0.3455, 0.8929], ["Al", 0.9971, 0.6794, 0.9494], ["Si", 0.5105, 0.0146, 0.741], ["Si", 0.6256, 0.3756, 0.8823], ["N", 0.7745, 0.8157, 0.9073], ["N", 0.0423, 0.4156, 0.74], ["N", 0.2096, 0.8493, 0.7874], ["N", 0.8632, 0.3106, 0.6927], ["Al", 0.6144, 0.6759, 0.8834], ["N", 0.79, 0.786, 0.6896], ["O", 0.0211, 0.4835, 0.6396], ["O", 0.2293, 0.0292, 0.9085], ["N", 0.1623, 0.3388, 0.6452], ["N", 0.4791, 0.1966, 0.8829], ["N", 0.2789, 0.5904, 0.7767], ["O", 0.7334, 0.2354, 0.7968], ["Al", 0.9506, 0.4359, 0.8873], ["N", 0.8399, 0.6899, 0.6393], ["N", 0.6769, 0.7081, 0.8384], ["Al", 0.8485, 0.3162, 0.6536], ["Si", 0.3054, 0.3223, 0.9488], ["N", 0.0938, 0.337, 0.861], ["Al", 0.4123, 0.0517, 0.8491], ["N", 0.6977, 0.0935, 0.7432], ["Al", 0.5063, 0.6564, 0.6579], ["N", 0.203, 0.5716, 0.6915], ["O", 0.1461, 0.8198, 0.6409], ["Al", 0.8882, 0.8382, 0.8335], ["N", 0.4972, 0.9828, 0.9615], ["Al", 0.6701, 0.0069, 0.9436], ["Al", 0.5884, 0.3271, 0.7189], ["N", 0.533, 0.0072, 0.6443], ["Si", 0.6892, 0.0007, 0.6534], ["N", 0.1231, 0.1618, 0.8154], ["Al", 0.0938, 0.171, 0.6687], ["N", 0.8052, 0.6444, 0.7436], ["Si", 0.8429, 0.837, 0.6547], ["N", 0.7217, 0.9717, 0.797], ["N", 0.0, 0.7482, 0.8334], ["N", 0.2385, 0.3268, 0.7616], ["Si", 0.7337, 0.1543, 0.7079], ["N", 0.7004, 0.0273, 0.9022], ["Si", 0.321, 0.0311, 0.7838], ["Si", 0.3217, 0.1886, 0.8934], ["N", 0.8078, 0.6604, 0.9592], ["Si", 0.9915, 0.249, 0.9378], ["Si", 0.356, 0.7433, 0.704], ["Si", 0.1179, 0.7106, 0.8496], ["Al", 0.1348, 0.9655, 0.9424], ["Al", 0.7292, 0.3396, 0.8259], ["N", 0.0464, 0.361, 0.7994], ["N", 0.6756, 0.8444, 0.9613], ["Si", 0.0875, 0.497, 0.7735], ["Al", 0.3486, 0.7865, 0.7813], ["N", 0.4193, 0.6089, 0.8752], ["N", 0.5058, 0.4932, 0.6421], ["Si", 0.7622, 0.7463, 0.7649], ["Si", 0.81, 0.8247, 0.9453], ["Al", 0.6456, 0.4896, 0.9438], ["N", 0.3134, 0.8656, 0.6852], ["O", 0.0804, 0.8972, 0.6962], ["Al", 0.013, 0.4881, 0.7063]]}, "definitions": "The barrier for holes is the channel's valence edge less the insulator's, and that for electrons is the insulator's conduction edge less the channel's. By our own rule, the glass's valence edge passes over one filled level for every 20 anions, which in oxides usually puts it 0.2 to 0.7 eV under the highest, and with nitrogen can put it further. Its conduction edge passes over up to as many empty levels that are spread over fewer than ten atoms.", "run_times": ["r²SCAN and HSE06 on the channel's crystal (8 atoms): 8 s on 16 vCPUs (Intel Xeon).", "melt, quench and vibrations of the glass with PET-MAD, 6 runs (133 atoms): 3,503 to 4,142 s each on 4 vCPUs (AMD EPYC).", "r²SCAN relaxation of the glass in the DFT code, 5 runs (133 atoms): 135 to 203 s each on 16 vCPUs (Intel Xeon).", "levels of the glass in the DFT code, once with HSE06 and twice with dielectric-dependent PBE0, 5 runs (133 atoms): 244 to 558 s each on 16 vCPUs (Intel Xeon).", "r²SCAN relaxation of the glass in the DFT code, with no result: 449 s on 16 vCPUs (Intel Xeon).", "melt and quench of the insulator on the channel with PET-MAD, 10 runs (305 atoms): 1,590 to 4,075 s each on 16 vCPUs (AMD EPYC).", "r²SCAN relaxation of the stack in the DFT code, 10 runs (401 atoms): 188 to 336 s each on 16 vCPUs (Intel Xeon)."]}